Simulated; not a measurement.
{"formula": "RbClO2", "space_group": "Cmcm", "property": "orbital make-up of the electronic states", "method": {"name": "r²SCAN, with Löwdin's projections of the states", "program": "our DFT code", "known_error": "In our tests on 61 crystals, our DFT code and VASP agreed within 0.05 eV on a centre and 1 point on a share nine times in ten, but another choice of orbitals often changes a share by 10 to 60% of itself, and typically moves a centre by 0.1 eV, or by 0.3 for an early metal's d and 0.7 for a metal's p."}, "notes": ["Our DFT code projects the states on free atoms' orbitals, made orthogonal by Löwdin's method, and our own script averages over energy, so counts and shares are approximate.", "A shell's centre is the mean energy of the middle 80% of its filled states, over all its element's atoms, and its marks are the means around their 10% and 90% points. Its count includes its share of the bonds, so a formally empty shell has one too.", "What a shell has below the lowest energy that is counted, as in the 2s bands of N, O and F, is left out, so its count can be short.", "Energies are from the valence-band top, and states are counted down to −12 eV, or −17 for Rb 4p. A shell may have gaps between its marks, so its centre is a mean and needn't be a level. Weight in a distant band can pull a mark far out, and the centre too.", "The shares of the highest filled and the lowest empty state are means over any states that are degenerate with them. Those within 0.3 eV can differ, since a flatter band nearby can outweigh that state.", "The rest of the states lies in shells that aren't named, such as most elements' outer s, or in no orbital, as between the atoms. Most metals' empty p shells aren't projected on, so their neighbours' counts and shares take in part of that weight.", "These states are calculated without spin–orbit coupling, which would split Rb 4p.", "The remaining notes are on the crystal's structure and ground state.", "The gap in r²SCAN is typically 20 to 30% too narrow, by our tests."], "structure": {"cell": {"a": 6.351, "b": 6.46, "c": 7.811}, "sites": [["Rb", "4a", 0, 0, 0], ["Cl", "4c", 0, 0.4664, 0.25], ["O", "8g", 0.2011, 0.3242, 0.25]], "relaxed_in": "r²SCAN", "starting_structure": "a calculated one from the Materials Project"}, "values": {"filled_shells": {"Rb 4p": {"electrons_per_atom": 6.0, "centre_eV": -10.37, "lower_mark_eV": -10.5, "upper_mark_eV": -10.1}, "Cl 3p": {"electrons_per_atom": 3.5, "centre_eV": -6.16, "lower_mark_eV": -7.8, "upper_mark_eV": -0.5}, "O 2p": {"electrons_per_atom": 4.7, "centre_eV": -3.79, "lower_mark_eV": -7.6, "upper_mark_eV": -1.1}}, "shares_within_0.3_eV_of_the_valence_band_top_percent": {"O 2p": 62, "Cl 3p": 35, "the rest": 3}, "shares_within_0.3_eV_of_the_conduction_band_bottom_percent": {"Cl 3p": 38, "O 2p": 34, "the rest": 28}, "shares_of_the_highest_filled_state_percent": {"O 2p": 62, "Cl 3p": 36, "the rest": 2}, "shares_of_the_lowest_empty_state_percent": {"O 2p": 36, "Cl 3p": 30, "the rest": 34}}, "ground_state": {"method": "r²SCAN", "program": "our DFT code", "energy_above_hull_meV_per_atom": 357, "magnetic_order": "none"}, "notes_on_the_results": {"notes": ["The highest energy at which Rb 4p holds most of the states is −10.04 eV, and the next band begins 1.95 eV above that."]}, "run_times": {"this_property": ["Our DFT code, r²SCAN single point with density of states (8 atoms, 144 k-points, 1,008-point k-mesh for the density of states): 10 s on 16 vCPUs (AMD EPYC)."]}}